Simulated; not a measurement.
{"formula": "Sr2InNbO6", "space_group": "P2_1/c", "property": "point defect", "of": {"defect": "N on O's site", "site": ["O", "4e", 0.1909, 0.206, 0.4646]}, "method": {"name": "HSE06 supercell at one k-point, with the atoms held where r²SCAN left them after a search in PBEsol, and corrected for its size", "program": "VASP 6.6.1, with our DFT code for the band gap and the permittivities, and pydefect 0.10.1 for the correction", "known_error": "Only two deep acceptors' levels were checked, which were 0.06 and 0.13 eV deeper than measured."}, "notes": ["In such a compound of Nb, HSE06's gap may be too wide as well as too narrow, and the levels' depths err with it.", "The remaining notes are on the crystal's structure and ground state.", "In a wide-gap oxide of Ti, V, Nb, Ta, Mo or W, the gap in r²SCAN is typically 0 to 15% below the measured edge of absorption, by our tests."], "caution": "Some of these results are doubtful; see the notes after them.", "values": {"host_band_gap_eV": 5.28, "stable_charges": [3, 2, -1], "further_charges_may_be_stable": true, "transition_levels": [{"charges": "+3/+2", "above_valence_band_eV": 1.51, "below_conduction_band_eV": 3.76}, {"charges": "+2/-1", "above_valence_band_eV": 1.83, "below_conduction_band_eV": 3.45}]}, "structure": {"cell": {"a": 5.734, "b": 5.769, "c": 9.947, "beta": 125.29}, "sites": [["Sr", "4e", 0.2435, 0.0303, 0.7496], ["In", "2a", 0, 0, 0], ["Nb", "2d", 0.5, 0, 0.5], ["O", "4e", 0.1909, 0.206, 0.4646], ["O", "4e", 0.2579, 0.7257, 0.4623], ["O", "4e", 0.33, 0.0162, 0.2605]], "relaxed_in": "r²SCAN", "starting_structure": "a measured one from the Crystallography Open Database"}, "ground_state": {"method": "r²SCAN", "program": "our DFT code", "energy_above_hull_meV_per_atom": 0, "magnetic_order": "none"}, "notes_on_the_results": {"notes": ["Charges from +3 to −1 were calculated, in a supercell of 80 atoms whose images lie 11.5 Å apart. There, at one mean-value k-point, away from Γ, VASP relaxed 20 defect structures with PBEsol, and then, with r²SCAN, the best at each charge that the defect held. A relaxation stops, often at its first step in the second functional, once it is predicted to gain under 4 meV more in the first or 8 meV in the second, and that gain is counted. One that runs out of steps may have up to 50 meV left. The size correction (after Kumagai and Oba) uses a static permittivity of 23 to 26 by axis. Of three sites it is on the one that is lowest at a charge of −1, by 0.01 and 0.03 eV in PBEsol. Its other charges were started only there, and on another site its levels may differ.", "VASP then ran HSE06 on five of the defect's structures and on the perfect cell, with the atoms held. Those are the states that were stable in r²SCAN or might become so, and the hybrid hasn't tested any other charge. The valence-band top is the perfect cell's highest level, moved by r²SCAN's step from its k-point to the true top, and the gap of 5.3 eV is HSE06's by our DFT code.", "As the Fermi level rises through the gap, the defect's charge goes from +3 to +2, then −1. (+3/+2) lies 1.51 eV above the valence-band top and 3.76 eV below the conduction-band bottom. (+2/−1) lies 1.83 eV above the valence-band top and 3.45 eV below the conduction-band bottom. It takes more than one electron at once (negative U), and there the charge +1 lies 0.28 eV higher and 0 lies 0.00 eV higher.", "Counting from the valence-band top, the study from r²SCAN's energies, in the same gap, has (+3/+2) at 1.37 eV; (+2/0) at 1.70 eV; (0/−1) at 1.92 eV.", "At a charge of −1, it has 1 Nb at 1.88 Å, 1 In at 2.12 Å and 1 Sr at 2.58 Å, where O had 1 Nb at 1.99 Å, 1 In at 2.16 Å and 1 Sr at 2.54 Å. At a charge of +2, with one unpaired electron and 61% of the atoms' spin on one N, it has 1 O at 1.37 Å, 1 Nb at 2.07 Å and 1 Sr at 2.47 Å, where O had 1 Nb at 1.99 Å, 1 In at 2.16 Å and 1 Sr at 2.54 Å (of which 1 In is now 3.38 Å away), and lies 1.4 Å off the site. At a charge of +3, it has 2 O at 1.43 to 1.51 Å and 1 Nb at 2.04 Å, where O had 1 Nb at 1.99 Å, 1 In at 2.16 Å and 1 Sr at 2.54 Å (of which 1 Sr is now 2.82 Å away and 1 In is now 3.51 Å away), and lies 1.5 Å off the site.", "At a charge of +3, HSE06 leaves a force of 0.7 eV/Å, net of any in the perfect cell, on an atom, so that state might gain up to some tenths of an eV by relaxing.", "No charge more positive than +3 was calculated, though it may reach one, so a level may be missing. Only the nearest neighbours are listed, so longer bonds may be left out.", "The remaining notes are on the crystal's structure and ground state.", "Learned potentials relaxed some other structures of this formula and put them higher, and DFT didn't calculate them, so one may still be lower."]}, "run_times": {"this_property": ["Our DFT code, r²SCAN single point (20 atoms, 36 k-points): 15 s on 4 vCPUs (AMD EPYC).", "Our DFT code, HSE06 single point with band energies (20 atoms, 24 k-points, bands at 5 k-points): 77 s on 16 vCPUs (AMD EPYC).", "Our DFT code, r²SCAN single point with band energies (20 atoms, 64 k-points, bands at 4 k-points): 15 s on 4 vCPUs (AMD EPYC).", "Our DFT code, r²SCAN DFPT Γ-point phonons, permittivity and Born charges with their ground state (20 atoms, 36 k-points, further k-points of its own for the field's response): 1.8 min on 16 vCPUs (Intel Xeon).", "pydefect, finite-size charge corrections, 26 runs: 2 to 3 s each on 4 vCPUs, summing to 57 s.", "Its runs, timed or not, include those on the perfect crystal, and the semilocal search for the defect's structures."]}}